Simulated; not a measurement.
{"formula": "SnP2S6", "space_group": "R3", "property": "relaxed structure and ground state", "method": {"name": "BLYP", "program": "dft", "in_general": "The crystal is relaxed with density functional theory in a plane-wave PAW code, using BLYP, a GGA functional, with spin. DFT starts from a learned potential's guess (PET-MAD or PET-OMat) where that lies near the starting structure, and from the starting structure too where the guess goes far. A few collinear magnetic orders are tried wherever a moment survives, and the relaxation keeps the starting symmetry unless such an order lowers it. All this is at 0 K, for perfectly ordered crystals, without zero-point energy, spin–orbit coupling, a Hubbard U or long-range dispersion forces."}, "caution": "Some of these results are doubtful; see the notes after them.", "values": {"volume_Å3_per_atom": 45.71, "density_g_per_cm3": 1.51, "formation_energy_eV_per_atom": -0.23, "band_gap_eV": 1.06, "least_direct_gap_eV": 1.22, "magnetic_order": "none"}, "structure": {"cell": {"a": 6.321, "c": 35.667}, "sites": [["Sn", "3a", 0, 0, 0], ["P", "3a", 0, 0, 0.3013], ["P", "3a", 0, 0, 0.3654], ["S", "9b", 0.0346, 0.3404, 0.0484], ["S", "9b", 0.0346, 0.6942, 0.9516]], "relaxed_in": "BLYP", "starting_structure": "a calculated one from the Materials Project", "before_relaxation": {"space_group": "R3", "cell": {"a": 6.059, "c": 20.255}, "sites": [["Sn", "3a", 0, 0, 0], ["P", "3a", 0, 0, 0.2782], ["P", "3a", 0, 0, 0.3877], ["S", "9b", 0.0183, 0.3397, 0.0816], ["S", "9b", 0.0191, 0.6808, 0.9179]]}}, "notes_on_the_results": {"notes": ["Relaxed SnP₂S₆: space group R3, 9 atoms in the primitive cell, 45.71 Å³ per atom, 1.51 g/cm³", "Neighbours: Sn has 6 S at 2.68 Å [SnS₆ octahedron, angles 83 to 103°]. P1 has 3 S at 2.06 Å and 1 P at 2.29 Å. P2 has 3 S at 2.06 Å and 1 P at 2.29 Å. S1 has 1 P at 2.06 Å and 1 Sn at 2.68 Å (P–S–Sn 107°). S2 has 1 P at 2.06 Å and 1 Sn at 2.68 Å (P–S–Sn 107°).", "The strongest bonds, judged by their lengths, form layers.", "DFT ends in this structure from a learned potential's guess, which lay near the starting structure.", "Formation energy: −0.230 eV per atom, from grey Sn (space group Fd-3m), black P (space group Cmce; measured enthalpies usually start from red P or else from white P, which lies higher) and orthorhombic S₈ (space group Fddd).", "Magnetism: no moments survive from a start with parallel spins.", "Band gap (BLYP): 1.06 eV, indirect, from a point near k = (0.33, 0.33, 0) to Γ. The least direct gap is 1.22 eV, at a point near k = (0.33, 0.33, 0). Here k is in the reciprocal axes of the conventional cell."], "on_the_method": {"caveats": ["Its layers, chains or molecules are all but unbound in this functional, so its volume probably depends on where the relaxation stopped."]}}, "run_times": {"this_calculation": ["BLYP single point (9 atoms, 50 k-points, spin-polarised): 5 s on 4 vCPUs (AMD EPYC).", "BLYP relaxation, 2 runs (9 atoms): 5 s (32 k-points, cell with vacuum, 2 steps) and 32 s (50 k-points, 29 steps) on 4 vCPUs (AMD EPYC).", "BLYP relaxation (9 atoms, 108 k-points, cell with vacuum, 2 steps): 7 s on 16 vCPUs (AMD EPYC).", "BLYP single point with band energies, 3 runs (9 atoms, 32 k-points, cell with vacuum): from 5 s (bands at 15 k-points) to 10 s (bands at 55 k-points) on 4 vCPUs (AMD EPYC), summing to 25 s.", "Together these used 6.3 vCPU-minutes."]}}